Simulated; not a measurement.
{"formula": "HfMoAl", "space_group": "Amm2", "property": "plasma frequency and Fermi velocity", "method": {"name": "r²SCAN", "program": "The DFT code and BoltzTraP2 26.3.1", "known_error": "In our tests on 28 metals, its plasma frequencies missed the measured ones by 13% in the median and were mostly too high, most of all in the magnets Fe and FeSn, at 1.7 and 2.6 times the measured."}, "notes": ["BoltzTraP2 interpolated the bands from 1144 irreducible k-points. The sums over the Fermi surface are at 300 K, without spin–orbit coupling. The plasma frequency is Drude's, unscreened. All electrons are taken to have one mean free path λ, which isn't calculated. Correlations that make electrons heavier are left out."], "values": {"plasma_frequency_eV": 2.39, "rms_fermi_velocity_1e5_m_per_s": 2.22, "resistivity_times_mean_free_path_1e-16_ohm_m2": 20.9, "lowest_plasma_frequency_eV": 2.28, "highest_plasma_frequency_eV": 2.45, "resistivity_times_mean_free_path_along_best_axis_1e-16_ohm_m2": 20.6, "resistivity_times_mean_free_path_along_worst_axis_1e-16_ohm_m2": 21.5}, "structure": {"cell": {"a": 8.714, "b": 5.263, "c": 9.166}, "sites": [["Hf", "4c", 0.185, 0, 0], ["Hf", "4c", 0.3142, 0, 0.3359], ["Mo", "2a", 0, 0, 0.5011], ["Mo", "2b", 0.5, 0, 0.8397], ["Mo", "4d", 0, 0.2423, 0.2575], ["Al", "4c", 0.2508, 0, 0.6745], ["Al", "4e", 0.5, 0.2449, 0.0847]], "relaxed_in": "r²SCAN", "starting_structure": "a calculated one from the Materials Project"}, "ground_state": {"method": "r²SCAN", "program": "dft", "energy_above_hull_meV_per_atom": 11, "magnetic_order": "none"}, "notes_on_the_results": {"notes": ["The plasma frequency is 2.45 eV along b, 2.44 along c and 2.28 along a, with a root mean square of 2.39. On their own k-mesh, these sums have 0.78 states per eV and atom at the Fermi level.", "The resistivity times λ is 20.6 × 10⁻¹⁶ Ω m² along c, 20.7 along a and 21.5 along b, with a harmonic mean of 20.9."]}, "run_times": {"this_property": ["r²SCAN single point with band energies, 7 runs (12 atoms, 240 k-points): from 9 s (bands at 75 k-points) to 80 s (bands at 1,144 k-points) on 16 vCPUs (AMD EPYC), summing to 4.7 min.", "BoltzTraP2, band interpolation and Boltzmann transport, 4 runs (12 atoms, 6 bands): from 4 s (75 irreducible k-points) to 7 s (1,144 irreducible k-points) on 4 vCPUs (AMD EPYC), summing to 19 s.", "Together these used 76 vCPU-minutes."]}}